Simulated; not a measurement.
{"formula": "Sr3Ta2MoO9", "space_group": "P-3m1", "property": "magnetic ordering temperature, exchange couplings and magnons", "method": {"name": "r²SCAN linear response, with a classical Monte Carlo", "program": "The DFT code and UppASD 6.0.2"}, "notes": ["These values belong to the calculated collinear order, which may well not be the real one, and another order would have others.", "The spins are turned slightly, with all the electrons free to relax, and the energy is mapped on E = −Σ J e·e over pairs of unit vectors, so a positive J favours parallel spins.", "The response leaves out the U with which the crystal was relaxed.", "The Curie–Weiss temperature is much rougher than an ordering temperature, and can have the wrong sign where couplings compete.", "A coupling's neighbours are the number of such pairs that an atom of its first site has, on average.", "The values leave out spin–orbit coupling.", "The remaining notes are on the crystal's structure and ground state.", "r²SCAN+U can choose the wrong magnetic order, or give one to a crystal that really has none."], "caution": "Some of these results are doubtful; see the notes after them.", "values": {"curie_temperature_K": 415, "mean_field_temperature_K": 524, "curie_weiss_temperature_K": 524, "model_keeps_the_order": true, "magnon_bandwidth_meV": 213, "spin_wave_stiffness_meV_Å2": 918, "exchange_stiffness_pJ_per_m": 3.7, "mean_spins_with_what_they_induce_μB": {"Mo": 2.0}, "chief_couplings": [{"pair": "Mo–Mo", "distance_Å": 5.71, "neighbours": 6, "J_meV": 14.4}, {"pair": "Mo–Mo", "distance_Å": 7.02, "neighbours": 2, "J_meV": 1.1}, {"pair": "Mo–Mo", "distance_Å": 9.05, "neighbours": 12, "J_meV": 5.5}, {"pair": "Mo–Mo", "distance_Å": 11.42, "neighbours": 6, "J_meV": -1.7}, {"pair": "Mo–Mo", "distance_Å": 12.13, "neighbours": 6, "J_meV": -0.9}, {"pair": "Mo–Mo", "distance_Å": 12.13, "neighbours": 6, "J_meV": -0.2}]}, "structure": {"cell": {"a": 5.712, "c": 7.02}, "sites": [["Sr", "1a", 0, 0, 0], ["Sr", "2d", "1/3", "2/3", 0.3404], ["Ta", "2d", "1/3", "2/3", 0.8318], ["Mo", "1b", 0, 0, 0.5], ["O", "3e", 0.5, 0, 0], ["O", "6i", 0.1702, 0.8298, 0.6741]], "relaxed_in": "r²SCAN+U (U = 2.7 eV on Mo)", "starting_structure": "a calculated one from the Alexandria database"}, "ground_state": {"method": "r²SCAN+U", "program": "dft", "energy_above_hull_meV_per_atom": 84, "magnetic_order": "ferromagnetic"}, "notes_on_the_results": {"notes": ["An oxide or a halide without a gap is often a false metal, whose couplings can be far from the real crystal's.", "In this calculation it is a metal. The moment on Ta (0.13 μB) counts as induced, and not as a spin. Induced moments are by Hirshfeld's partitioning.", "All of one atom's couplings add up to: Mo +135 meV. The model fades them out between 12 and 24 Å, and each sum is of the faded ones, though the chief couplings are given whole.", "In the model this order is stable against every small turn, so no spiral, canting or other order lies lower.", "The magnons are from linear spin-wave theory without anisotropy. Their stiffness is the geometric mean of three principal values that run from 690 to 1600 meV Å². The higher magnons would be broadened by the electrons' spin flips.", "The response is on a k-mesh of 525 points, with a smearing of 0.1 eV.", "A metal's distant couplings converge slowly. In our test on 142 metals of up to 16 atoms, by the force theorem, a k-mesh 1.5 times as fine, with the couplings faded out by 36 Å, changed the mean-field temperature by a median 1%. It changed those stiffnesses and magnon speeds that we would give as values by a median 3%, and one in ten by over 14%, and it reversed the order's stability against small turns in 9 of the metals.", "The remaining notes are on the crystal's structure and ground state.", "The lowest calculated mixture of competing phases rests on the fitted energy of Mo, with which that metal's compounds are usually off by 0.1 eV for each of its atoms, and seldom by over 0.3. Alloys and other metal-rich compounds of Mo are left out in r²SCAN+U, and one of them might lower the mixture.", "The Mo ions lie on a symmetry axis and, by a rough count from the net moment, may have their d level partly filled, and no run started from a Jahn–Teller distortion that alternates from ion to ion. So r²SCAN+U could have missed a gap that needs such a distortion, or an order of the orbitals or charges.", "The ground state's Fermi level lies about 0.9 eV above a gap of about 1.1 eV, with 1 electron between them for every 15 atoms.", "The crystal comes out as a metal with its U, which suits insulators: a U favours moments, and an order of charges or orbitals that would open a gap can be missed."]}, "run_times": {"this_property": ["r²SCAN single point (15 atoms, 100 k-points, spin-polarised, light settings): 15 s on 4 vCPUs (AMD EPYC).", "r²SCAN single point with exchange couplings (15 atoms, 525 k-points, spin-polarised): 8.6 min on 4 vCPUs (Intel Xeon).", "UppASD, classical Heisenberg Monte Carlo temperature scan with the model's ground state and spin waves (1 spin and 147 couplings per cell, supercells of some thousands of spins): 3.1 min on 2 vCPUs (AMD EPYC).", "Together these used 42 vCPU-minutes."]}}